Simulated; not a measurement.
{"formula": "K4NpS5", "space_group": "I4/m", "property": "electric field gradients and quadrupole couplings", "method": {"name": "r²SCAN+rVV10", "program": "dft", "known_error": "In our tests on 74 crystals, none a known magnet or with a U, 83 quadrupole couplings lay typically 10% from the measured ones, but small ones can be far off, and in four salts with nearly degenerate d orbitals Fe's Mössbauer splittings were mostly 1.6 to 3 times too large."}, "notes": ["The gradients are for atoms at rest. Vzz is the tensor's principal value of largest size. A coupling is the size of eQVzz/h, for the isotope's tabulated quadrupole moment Q (Stone, IAEA, INDC(NDS)-0833, 2021). A site's number counts its element's sites in the structure's order.", "Spin–orbit coupling is left out, which can move the gradients at and beside Np. In our tests it moved some heavy elements' by next to nothing, and Bi's in Bi₂Se₃ by over half.", "The gradients are those of the magnetic state, whose order, uneven filling of the orbitals or slight distortion can give a site a gradient or an asymmetry that the structure's symmetry forbids. Where it makes a site's atoms differ, the largest is given. An NQR line leaves out the hyperfine field of that order, which would split it.", "The remaining notes are on the crystal's structure and ground state.", "A partly filled 5f shell has several states in r²SCAN, and a calculation can end in one that is up to 0.1 eV per atom above the lowest, with another gap and another ranking of the magnetic orders.", "The ground state's moments on neptunium are the spins alone, without the orbital moments that spin–orbit coupling brings. The real moments on neptunium, and their order, may be quite different, or they may vanish.", "r²SCAN puts the filled 5f levels of neptunium too high and the empty ones too low, so the real gap may be much wider than r²SCAN's.", "With spin–orbit coupling a gap in r²SCAN+rVV10 is usually too narrow, so it needn't be nearer the real one than the gap without.", "r²SCAN+rVV10 can choose the wrong magnetic order, or give one to a crystal that really has none."], "caution": "The crystal's structure or ground state is in some doubt; see the notes after the results.", "values": {"sites": {"K": {"Vzz_1e21_V_per_m2": 2.37, "asymmetry": 0.02, "Vzz_axis": "at right angles to c", "isotope": "39K", "quadrupole_coupling_size_MHz": 3.46, "highest_NQR_line_MHz": 1.73}, "Np": {"Vzz_1e21_V_per_m2": null}, "S1": {"Vzz_1e21_V_per_m2": 7.26, "asymmetry": 0.0, "isotope": "33S", "quadrupole_coupling_size_MHz": 12.2, "highest_NQR_line_MHz": 6.09}, "S2": {"Vzz_1e21_V_per_m2": 3.65, "asymmetry": 0.72, "isotope": "33S", "quadrupole_coupling_size_MHz": 6.12, "highest_NQR_line_MHz": 3.31}}}, "structure": {"cell": {"a": 9.736, "c": 5.877}, "sites": [["K", "8h", 0.1956, 0.4057, 0], ["Np", "2a", 0, 0, 0], ["S", "2b", 0, 0, 0.5], ["S", "8h", 0.0817, 0.7571, 0]], "relaxed_in": "r²SCAN+rVV10", "starting_structure": "a calculated one, made by putting other elements into a structure from the Materials Project or the Crystallography Open Database and relaxing it with the learned potential PET-OMat"}, "ground_state": {"method": "r²SCAN+rVV10", "program": "dft", "energy_above_hull_meV_per_atom": 121, "magnetic_order": "antiferromagnetic"}, "notes_on_the_results": {"notes": ["In 10²¹ V/m², Vzz comes out as +43.6 (asymmetry 0.00) at Np. That isn't given as a value, since the f shell may be partly filled, and this calculation can't be relied on for which of its orbitals are filled.", "Among the atoms of K, Vzz lies along 2 different directions.", "The remaining notes are on the crystal's structure and ground state.", "The crystal's relaxation moved far from the starting structure."]}, "run_times": {"this_property": ["r²SCAN+rVV10 single point with electric field gradients (20 atoms, 96 k-points, spin-polarised): 1.7 min on 16 vCPUs (Intel Xeon)."]}}